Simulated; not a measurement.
{"formula": "Ti3Ni4Sb4", "space_group": "I-42m", "property": "surface energy and band edges", "of": {"face": "(1 0 1)", "termination": "half a plane of Sb, with Ni at 0.71 Å beneath it as cut"}, "method": {"name": "r²SCAN on a slab, with HSE06 for the band edges that are marked so", "program": "dft", "known_error": "In our tests on ten faces, ionisation energies were on average 0.4 eV off in HSE06 and 0.8 in r²SCAN, and up to 1.1 and 1.7 too low (MgO), and seven faces' affinities 0.3 and 0.4 eV off on average, and up to 0.9 and 1.2; the surface energy is untested."}, "notes": ["The slab has no spin, so any moment that Ni would take up at the face is left out.", "The band edges are the crystal's own, and leave out the face's states in the gap.", "The cut leaves half of one plane on each side, and a face that ends in a whole plane can have very different values.", "The cut breaks 10.5 Ni–Sb (2.52 to 2.57 Å), 10.5 Ti–Sb (2.91 to 2.94 Å) and 5.2 Ti–Ni (2.51 Å) bonds per nm², for the two new faces together.", "The slab is bare and stoichiometric. A learned potential (PET-OMat) chose its cut and starting positions, from which r²SCAN relaxed it, with its middle held. A reconstruction may have been missed.", "The values leave out spin–orbit coupling."], "caution": "The crystal's structure or ground state is in some doubt; see the notes after the results.", "values": {"surface_energy_J_per_m2": 1.63, "ionisation_energy_eV": 4.69, "electron_affinity_eV": 3.97, "ionisation_energy_hse06_eV": 4.75, "electron_affinity_hse06_eV": 3.92, "gap_at_face_eV": 0.2, "filled_surface_states_above_valence_top_eV": 0.29, "empty_surface_states_below_conduction_bottom_eV": 0.23, "tensile_surface_stress_averaged_over_directions_N_per_m": 1.4, "outer_atoms_move_out_from_slab_middle_A": {"Sb": -0.12}}, "structure": {"cell": {"a": 5.878, "c": 11.621}, "sites": [["Ti", "2a", 0, 0, 0], ["Ti", "4d", 0, 0.5, 0.25], ["Ni", "8i", 0.236, 0.236, 0.1295], ["Sb", "4c", 0, 0.5, 0], ["Sb", "4e", 0, 0, 0.2641]], "relaxed_in": "r²SCAN", "starting_structure": "a calculated one from the Open Quantum Materials Database", "slab": {"atoms": 66, "thickness_A": 15.7, "surface_cell": {"a": 5.88, "b": 13.02, "gamma": 90.0}}}, "ground_state": {"method": "r²SCAN", "program": "dft", "energy_above_hull_meV_per_atom": 0, "magnetic_order": "none"}, "notes_on_the_results": {"notes": ["Another cut of this face gives 1.64 J/m², as the mean of its two sides.", "Another cut of this face gives 1.62 J/m², as the mean of its two sides.", "The remaining notes are on the crystal's structure and ground state.", "Without spin–orbit coupling, a narrow gap in r²SCAN of a compound of Sb, Te, Hg or Tl can be too wide as well as too narrow."]}, "run_times": {"this_property": ["The learned potential PET-OMat, first guess at the structure, which DFT may not use (11 atoms): 9 s on 4 vCPUs (AMD EPYC).", "The learned potential PET-OMat, screening and relaxations of candidate slabs, 4 runs (at most 128 atoms): from 56 s (1 face) to 4.4 min (12 faces) on 16 vCPUs (AMD EPYC), summing to 8.0 min.", "r²SCAN single point, 27 runs: from 17 s (44 atoms, 6 k-points, cell with vacuum) to 1.8 min (55 atoms, 64 k-points, cell with vacuum) on 16 vCPUs (AMD EPYC), summing to 24 min.", "r²SCAN single point, 8 runs: from 23 s (11 atoms, 144 k-points) to 70 s (22 atoms, 105 k-points) on 4 vCPUs (AMD EPYC), summing to 4.9 min.", "r²SCAN relaxation in a fixed cell, 16 runs (cell with vacuum): from 18 s (22 atoms, 16 k-points, 4 steps) to 2.5 min (66 atoms, 12 k-points, 6 steps) on 16 vCPUs (AMD EPYC), summing to 17 min.", "HSE06 single point with band energies (11 atoms, 75 k-points, bands at 3 k-points): 34 s on 16 vCPUs (AMD EPYC).", "r²SCAN single point with band energies, 2 runs (11 atoms, bands at 1 k-point): 11 s (75 k-points) and 13 s (5×5×5 k-mesh) on 4 vCPUs (AMD EPYC).", "r²SCAN single point with band energies, 2 runs (66 atoms, cell with vacuum): 2.8 min (12 k-points, bands at 17 k-points) and 3.1 min (15 k-points, bands at 18 k-points) on 16 vCPUs (AMD EPYC).", "HSE06 single point, 6 runs (cell with vacuum): from 76 s (22 atoms, 16 k-points) to 3.5 min (44 atoms, 6 k-points) on 16 vCPUs (AMD EPYC), summing to 13 min.", "Together these used 19 vCPU-hours.", "These runs were for 6 cuts of its faces together."]}}